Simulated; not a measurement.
{"formula": "EuPd2Si2", "space_group": "I4/mmm", "property": "a calculation that gave no result", "of": "relaxed structure and ground state", "method": {"name": "BEEF-vdW", "program": "VASP 6.6.1", "in_general": "The crystal is relaxed with density functional theory in VASP, a plane-wave PAW code, using BEEF-vdW, a nonlocal van der Waals functional that was trained on molecules, solids and surfaces, with spin. DFT starts from a learned potential's guess (PET-MAD or PET-OMat) where that lies near the starting structure, and from the starting structure too where the guess goes far. A few collinear magnetic orders are tried wherever a moment survives, and the relaxation keeps the starting symmetry unless such an order lowers it. All this is at 0 K, for perfectly ordered crystals, without zero-point energy, spin–orbit coupling or a Hubbard U. VASP gives the energies, forces and stresses, and our own optimiser moves the atoms and the cell, with the stress corrected for the finite cutoff."}, "notes": ["Its times may leave out other runs that it had begun."], "structure": {"relaxed_in": null, "starting_structure": "a calculated one from the Materials Project", "before_relaxation": {"space_group": "I4/mmm", "cell": {"a": 4.237, "c": 9.953}, "sites": [["Eu", "2a", 0, 0, 0], ["Pd", "4d", 0, 0.5, 0.25], ["Si", "4e", 0, 0, 0.3785]]}}, "notes_on_the_results": {"notes": ["The electrons did not reach self-consistency."]}, "run_times": {"this_calculation": ["VASP, BEEF-vdW single point, 7 runs (spin-polarised): from 35 s (5 atoms, 75 k-points, light settings) to 5.3 min (10 atoms, 256 k-points) on 16 vCPUs, summing to 20 min.", "The learned potential PET-OMat, finite-difference Hessian to precondition DFT's relaxation, 3 runs: from 9 s (10 atoms) to 10 s (5 atoms) on 4 vCPUs (AMD EPYC), summing to 29 s.", "VASP, BEEF-vdW relaxation, 3 runs (spin-polarised): from 3.8 min (5 atoms, 200 k-points, 4 steps) to 18 min (10 atoms, 256 k-points, 5 steps) on 16 vCPUs (AMD EPYC), summing to 27 min.", "VASP, BEEF-vdW single point with band energies, with its SCF unconverged, 2 runs (10 atoms, 256 k-points, spin-polarised): 18 to 30 min each on 16 vCPUs (AMD EPYC).", "VASP, check of an input that wasn't run, unfinished: 1 s on 16 vCPUs (Intel Xeon).", "Together these used 26 vCPU-hours."]}}